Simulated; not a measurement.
{"formula": "Zn", "space_group": "P6_3/mmc", "property": "relaxed structure and formation energy", "method": {"name": "r²SCAN", "program": "dft", "known_error": "On elements in our tests, it missed measured volumes by 1.5% on average. Its competing phases and elements may have used any of our builds. Put on one zero, their energies agreed within 0.13 meV per atom in nine of ten, but about one magnetic run in fifty ended in another state."}, "notes": ["The hull is built from a list of measured and predicted phases of these elements, in the same method. Most of those were relaxed by a learned potential and then loosely by DFT, which in a few left the potential's cell as it was.", "The states at the Fermi level are averaged over about 0.1 eV.", "A label such as Zn1 counts that element's sites, in the structure's order.", "A crystal with this formula and space group has been made, but this one began from another, predicted structure, and needn't have the same arrangement of atoms.", "The formation energy is relative to hcp Zn."], "structure": {"cell": {"a": 2.587, "c": 10.124}, "sites": [["Zn", "2a", 0, 0, 0], ["Zn", "2c", "1/3", "2/3", 0.25]], "relaxed_in": "r²SCAN", "before_relaxation": {"source": "a calculated one from the Alexandria database", "space_group": "P6_3/mmc", "cell": {"a": 2.678, "c": 9.732}, "sites": [["Zn", "2a", 0, 0, 0], ["Zn", "2c", "1/3", "2/3", 0.25]]}}, "values": {"formation_energy_eV_per_atom": 0.008, "energy_above_hull_meV_per_atom": 9, "cohesive_energy_eV_per_atom": 1.46, "band_gap_eV": 0.0, "states_at_fermi_level_per_eV_per_atom": 0.19, "unenhanced_sommerfeld_coefficient_mJ_per_K2_per_mol_of_atoms": 0.45, "density_g_per_cm3": 7.4, "volume_Å3_per_atom": 14.67, "magnetic_order": "none", "dimensions_of_bonding": 3, "is_polar": false, "nearest_neighbours_Å": {"Zn–Zn": 2.59}, "neighbours": {"Zn1": "12 Zn (6 at 2.59 and 6 at 2.94 Å) [cuboctahedron]", "Zn2": "12 Zn (6 at 2.59 and 6 at 2.94 Å) [anticuboctahedron]"}}, "measured": ["Measured on Zn (hexagonal, P63/mmc): Sommerfeld coefficient 0.63 mJ/(K²·mol of atoms).", "Measured on Zn (hcp, P63/mmc): Sommerfeld coefficient 0.66 mJ/(K²·mol of atoms).", "Measured on Zn (phase not stated): band gap 0 eV (a metal, no gap).", "Measured on Zn (phase not stated): cohesive energy 31.4 kcal/mol (latent heat of vaporization).", "Measured on Zn (hcp, P63/mmc): cohesive energy 1.35 eV per atom.", "Measured on Zn (distorted hcp, P63/mmc): density 7.13 g/cm³.", "Measured on Zn (hexagonal close-packed, P63/mmc): density 7.14 g/cm³."], "notes_on_the_results": {"notes": ["DFT reaches this structure both by itself and after a learned potential has taken the relaxation's first steps. No distortion of lower symmetry was looked for, except any that an order of spins or orbitals brings, so the crystal may be unstable against one.", "The crystal lies 9 meV per atom above another structure of this formula, a measured one (COD 9008522) in space group P6_3/mmc too but with its atoms arranged differently. That structure has a formation energy of 0.000 eV per atom and 14.3 Å³ per atom, and is listed with 2 atoms in its primitive cell. On its own mesh of k-points, that structure's gap is zero in r²SCAN.", "No lower state came from starting with parallel spins."]}, "run_times": {"relaxation_and_ground_state": ["The learned potential PET-MAD, first guess at the structure, which DFT may not use (4 atoms): 13 s on 4 vCPUs (AMD EPYC).", "r²SCAN single point, 6 runs (4 atoms): from 3 s (784 k-points, light settings) to 5 s (243 k-points, spin-polarised) on 4 vCPUs (AMD EPYC), summing to 23 s.", "r²SCAN relaxation, 4 runs (4 atoms): from 6 s (784 k-points, 9 steps) to 10 s (900 k-points, 8 steps) on 4 vCPUs (AMD EPYC), summing to 31 s.", "r²SCAN relaxation, 2 runs (4 atoms): 6 s (4,732 k-points, 7 steps) and 11 s (4,375 k-points, 10 steps) on 16 vCPUs (AMD EPYC).", "r²SCAN single point with band energies (4 atoms, 900 k-points, bands at 284 k-points): 9 s on 4 vCPUs (AMD EPYC).", "Together these used 9.6 vCPU-minutes."]}}